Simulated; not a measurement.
{"formula": "Rb5AmO4", "space_group": "Pmmn", "property": "relaxed structure and formation energy", "method": {"name": "r²SCAN+rVV10", "program": "dft", "known_error": "On compounds of Pa to Cm in our tests, with or without rVV10, it missed over 50 measured formation enthalpies by 0.07 to 0.08 eV per atom and 147 volumes by 2.2% on average."}, "notes": ["DFT took every step of the relaxation. No distortion of lower symmetry was looked for, except any that an order of spins or orbitals brings, so the crystal may be unstable against one.", "The values with spin–orbit coupling rest on a further run, with no atom moved and the spins started along c. All the others leave it out. With Pa to Cm we haven't tested the coupling's effect on the formation energy against measurement, and it can differ much between functionals and between programs.", "The hull is built from a list of measured and predicted phases of these elements, in the same method. Most of those were relaxed by a learned potential and then loosely by DFT, which in a few left the potential's cell as it was.", "In our tests the cohesive energies of Th to Cm missed by up to 1 eV per atom.", "The density takes Am's mass number as 243.", "A label such as Rb1 counts that element's sites, in the structure's order.", "The formation energy is relative to bcc Rb, double hcp Am (antiferromagnetic in r²SCAN+rVV10, unlike the real metal) and O₂ molecules.", "Our list of phases has no other structure of this formula, so none was compared.", "Nearly all the compounds of Am from which the hull is built are copies of like elements' compounds, so a missing competing phase is likelier than usual.", "A partly filled 5f shell has several states in r²SCAN, and a calculation can end in one that is up to 0.1 eV per atom above the lowest, with another gap and another ranking of the magnetic orders. In our tests against measurement, r²SCAN bound trivalent americium too weakly, by about 0.8 eV for each Am atom, and tetravalent by 0.4. So it can make americium divalent where it really isn't.", "The moments on americium are the spins alone, without the orbital moment. In trivalent americium, the usual kind, the orbital moment cancels the spin, so americium may really have no moment.", "Americium has no stable isotope, so this crystal is radioactive.", "Its gap is called direct or indirect in the zone of the magnetic cell, which is twice as large as the crystal's primitive cell and folds its bands. r²SCAN puts the filled 5f levels of americium too high and the empty ones too low, so the real gap may be much wider than r²SCAN's, as it was by 1.5 to 2 eV in our tests of three dioxides.", "With spin–orbit coupling a gap in r²SCAN+rVV10 is usually too narrow, so it needn't be nearer the real one than the gap without.", "r²SCAN+rVV10 can choose the wrong magnetic order, or give one to a crystal that really has none."], "caution": "Some of these results are doubtful; see the notes after them.", "structure": {"origin_choice": 2, "cell": {"a": 8.613, "b": 8.971, "c": 6.451}, "sites": [["Rb", "2a", 0.25, 0.25, 0.1583], ["Rb", "8g", 0.016, 0.5617, 0.2568], ["Am", "2b", 0.25, 0.75, 0.7705], ["O", "4e", 0.25, 0.5433, 0.9601], ["O", "4f", 0.5236, 0.25, 0.3812]], "relaxed_in": "r²SCAN+rVV10", "before_relaxation": {"source": "a guess, made by putting other elements into another crystal's structure, with its cell estimated from like compounds, by learned potentials and a fit to DFT's volumes", "space_group": "Pmmn", "origin_choice": 2, "cell": {"a": 8.642, "b": 9.18, "c": 6.613}, "sites": [["Rb", "2a", 0.25, 0.25, 0.1811], ["Rb", "8g", 0.0127, 0.561, 0.2574], ["Am", "2b", 0.25, 0.75, 0.784], ["O", "4e", 0.25, 0.542, 0.9682], ["O", "4f", 0.5289, 0.25, 0.395]]}}, "values": {"formation_energy_eV_per_atom": -1.711, "energy_above_hull_meV_per_atom": 11, "cohesive_energy_eV_per_atom": 3.53, "band_gap_eV": 0.45, "gap_is_direct": true, "least_direct_gap_eV": 0.45, "density_g_per_cm3": 4.89, "volume_Å3_per_atom": 24.92, "magnetic_order": "antiferromagnetic", "kind_of_order_is_decided_in_this_method": true, "net_moment_μB_per_formula_unit": 0.0, "formation_energy_with_spin_orbit_eV_per_atom": -1.742, "band_gap_with_spin_orbit_eV": 0.33, "dimensions_of_bonding": 3, "is_polar": false, "nearest_neighbours_Å": {"Am–O": 2.18, "Rb–O": 2.76}, "neighbours": {"Rb1": "4 O (2 at 2.76 and 2 at 2.93 Å) [RbO₄ tetrahedron, angles 103 to 128°]", "Rb2": "4 O at 2.78 to 2.93 Å [RbO₄, with angles of 74 to 128°]", "Am": "4 O (2 at 2.18 and 2 at 2.22 Å) [AmO₄ tetrahedron, angles 104 to 127°]", "O1": "1 Am at 2.22 Å and 5 Rb (2 at 2.78, 2 at 2.84 and 1 at 2.93 Å)", "O2": "1 Am at 2.18 Å and 5 Rb (1 at 2.76, 2 at 2.88 and 2 at 2.93 Å)"}, "shortest_distances_of_other_pairs_Å": {"Rb–Rb": 3.34, "Rb–Am": 3.62}, "lowest_mixture_of_other_formulas": [{"formula": "Rb2AmO3", "space_group": "Fddd", "share_of_atoms": 0.6, "formation_energy_eV_per_atom": -2.305, "structure_is_by_analogy": true}, {"formula": "Rb9O2", "space_group": "P2_1/m", "share_of_atoms": 0.22, "formation_energy_eV_per_atom": -0.624, "structure_is_from": "the Materials Project"}, {"formula": "Rb2O", "space_group": "Fm-3m", "share_of_atoms": 0.18, "formation_energy_eV_per_atom": -1.123, "structure_is_from": "the Materials Project"}], "energy_above_that_mixture_meV_per_atom": 11}, "notes_on_the_results": {"notes": ["The relaxed crystal is itself among the listed phases, one built by analogy with a form of Rb₅NdO₄.", "Spin–orbit coupling changes the gap by at most a third, and on average narrows the direct gaps by under a third of the least one, so the bands are taken not to be inverted by it. Its band edges weren't searched for again with spin–orbit coupling, so its gap with that may be too wide."]}, "run_times": {"relaxation_and_ground_state": ["r²SCAN+rVV10 single point (20 atoms, 24 k-points, spin-polarised): 2.3 min on 4 vCPUs (Intel Xeon).", "r²SCAN+rVV10 single point, 15 runs (spin-polarised): from 13 s (20 atoms, 48 k-points, light settings) to 2.3 min (40 atoms, 48 k-points) on 16 vCPUs, summing to 14 min.", "r²SCAN+rVV10 relaxation (20 atoms, 54 k-points, spin-polarised, 7 steps): 3.4 min on 16 vCPUs (Intel Xeon).", "r²SCAN+rVV10 single point with band energies, 3 runs (40 atoms, spin-polarised): from 1.9 min (18 k-points, bands at 11 k-points) to 5.0 min (48 k-points, bands at 57 k-points) on 16 vCPUs (Intel Xeon), summing to 10 min.", "r²SCAN+rVV10+SOC single point with band energies (40 atoms, 18 k-points, bands at 11 k-points): 7.8 min on 16 vCPUs (AMD EPYC).", "Together these used 9.5 vCPU-hours."]}}